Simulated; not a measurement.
{"film": "amorphous Sc₂O₃", "guest": "Ru", "charge": "+2", "method": "Plane-wave PAW DFT in our DFT code, at Γ, in fixed periodic cells with one added atom of the guest. Many starts were proposed by a learned potential, and r²SCAN found every structure here, with a cutoff of 330 eV, coarse grids and a held total spin. Energies are single points at those structures, with a free spin and the program's search for lower electronic states, in r²SCAN, r²SCAN+rVV10 and PBEsol at 570 eV, and in HSE06 and DD-PBE0 at 510 eV. (The cutoffs are smooth, and the program's warnings quote their upper ends, 10% higher.) Another method may prefer another site, spin or path than r²SCAN's. DD-PBE0 is PBE0 with 1/ε∞ of exact exchange, here 0.23. A full shell with a wide gap was tested for a magnetic state only in r²SCAN. There is no spin–orbit coupling, and no thermal or zero-point term. A cell's highest filled and lowest empty Kohn–Sham levels are given where they lie at the guest, shifted for its images, which can put them outside the gap.", "cells": "The film is modelled by 6 periodic cells, with no surface, which were chosen from 11 for a low energy and a wide gap. First the learned potential PET-MAD-S 1.6 quenched them from the melt at a median rate of about 300 K/ps, with springs to keep hot anions from pairing. r²SCAN, in an earlier build of our DFT code, then aged each by keeping whichever of over 100 local disturbances lowered it, and r²SCAN+rVV10 relaxed it to zero stress. This record uses 2 of them.", "check_against_measurements": "This film and charge haven't been checked. In the method's main check, which it missed, singly charged ions' barriers in SiO₂ and As₂Se₃ were about a quarter too low. Six looser comparisons were from 56% too low to 31% too high, and four disputed or doubtful measurements were missed by factors of 2 to 9.", "known_errors": "Cells' barriers scatter by a median 21% of their mean. A missed chain leaves a barrier too high, and a missed site too low. Searched twice as hard from another seed, 11 barriers under 2.8 eV moved by a mean of 7% (37% at worst). Higher ones are usually too high: 11 moved by a mean of 12% (39% at worst), mostly downwards. The RPA, at r²SCAN's structures, differed from 113 full shells' barriers by a mean of 4%, and VASP's r²SCAN from 14 barriers by 1%. In cells four times as large, 9 barriers at charge +1 moved by a mean of 1.4%, and 3 other saddles weren't found again. Real films have rarer and deeper traps, and other defects, than a few small cells do.", "film_alone": {"atoms_in_a_cell": {"O": 63, "Sc": 42}, "density_g_per_cm3": 3.88, "r²SCAN_permittivity_at_Γ_as_a_median_of_three_cells": {"static": 20.17, "optical": 4.29}, "gap_at_Γ_eV": {"r²SCAN": 4.35, "r²SCAN+rVV10": 4.34, "PBEsol": 3.83, "HSE06": 5.58, "DD-PBE0": 6.14}}, "definitions": "A cell's barrier is the highest top on the lowest chain of hops found that takes the guest from its lowest site to a site at least 10 Å away, and counts from the lowest site. The search, in r²SCAN, pulled the guest from the low sites in many directions, ran elastic bands between some of them, converged the saddles that mattered, and relaxed to both sides of each. The other methods were run only at the first site and r²SCAN's one or two highest tops, so they can miss their own highest. It's that atom's own barrier, with no field and no other defect. The charge is the whole cell's, and the barrier has no correction for its images. The film's strain energy is that of its atoms as they stand, with the guest taken away, over the untouched film. Its lasting change compares the last site with the first, each emptied and relaxed. Two of the film's atoms count as bonded up to 0.33 Å over their covalent radii's sum, unless both are Si, Ge, B or P and they share two or more N, O or C neighbours. A bond is listed as broken or made only if their distance also changes by over 0.5 Å, and a metal's contacts with metals, Si or Ge aren't listed.", "this_charge's_mean_energy_over_the_stablest_at_mid-gap_eV": {"r²SCAN": 0.0, "HSE06": 0.0}, "methods_spread_percent_of_r²SCAN's": 6, "methods_agree_on_the_cells'_order": true, "by_cell": {"cell 2": {"search": "5 paths that a learned potential proposed, 296 pulls and 10 bands met 165 sites and 33 converged saddles, in 9,995 force calls, of which the last 4,148 gained little or nothing.", "r²SCAN": {"lowest_site": {"film's_bonds_changed": {"broken": {"Sc–O": 4}, "made": {"Sc–O": 6}}, "neighbours_Å": "O 1.89, O 1.92, O 2.04, O 2.12", "guest's_Bader_charge_e": 0.98, "cell's_moment_μB": 2.0, "guest's_Hirshfeld_moment_μB": 1.55, "highest_filled_level": {"over_the_film's_valence_edge_eV": 1.54, "share_on_the_guest": 0.57}, "lowest_empty_level": {"over_the_film's_valence_edge_eV": 2.54, "share_on_the_guest": 0.65}, "film's_strain_energy_eV": 3.56}, "highest_top": {"distance_from_the_lowest_site_Å": 6.1, "film's_bonds_changed_since_then": {"broken": {"Sc–O": 12}, "made": {"Sc–O": 9}}, "neighbours_Å": "O 1.93, O 2.05, O 2.14, O 2.24, O 2.40, Sc 2.60", "guest's_Bader_charge_e": 1.03, "cell's_moment_μB": 2.0, "guest's_Hirshfeld_moment_μB": 1.56, "highest_filled_level": {"over_the_film's_valence_edge_eV": 1.23, "share_on_the_guest": 0.57}, "lowest_empty_level": {"over_the_film's_valence_edge_eV": 2.67, "share_on_the_guest": 0.65}, "film's_strain_energy_eV": 4.55}, "hops": [{"top_eV": 1.88, "neighbours_at_the_top_Å": "O 1.96, O 1.98, O 2.04, O 2.33, Sc 2.68, Sc 2.78, Sc 3.11", "next_site_eV": 0.82, "neighbours_there_Å": "O 1.95, O 2.05, O 2.06, O 2.09, O 2.24, Sc 2.61", "guest_moves_Å": 0.8, "film's_largest_move_Å": 1.4}, {"top_eV": 1.73, "neighbours_at_the_top_Å": "O 1.95, O 2.09, O 2.14, O 2.37, O 2.53, Sc 2.71", "next_site_eV": 1.04, "guest_moves_Å": 1.3, "film's_largest_move_Å": 0.9, "lesser_sites_passed": 1}, {"top_eV": 1.95, "neighbours_at_the_top_Å": "O 1.96, O 2.06, O 2.09, O 2.22, O 2.45, Sc 2.62", "next_site_eV": 0.53, "neighbours_there_Å": "O 1.99, O 2.00, O 2.06, O 2.07, O 2.51, Sc 2.55, Sc 2.65", "guest_moves_Å": 3.5, "film's_largest_move_Å": 0.6, "lesser_sites_passed": 4}, {"top_eV": 1.67, "top_is": "the highest point of a pull or a band, as no saddle converged", "neighbours_at_the_top_Å": "O 1.98, O 2.02, O 2.09, O 2.25, Sc 2.56, O 2.70", "next_site_eV": 0.66, "neighbours_there_Å": "O 1.95, O 2.00, O 2.10, O 2.12, O 2.66, Sc 2.68", "guest_moves_Å": 1.5, "film's_largest_move_Å": 0.5, "lesser_sites_passed": 1}, {"top_eV": 2.63, "neighbours_at_the_top_Å": "O 1.93, O 2.05, O 2.14, O 2.24, O 2.40, Sc 2.60", "next_site_eV": 0.64, "neighbours_there_Å": "O 2.02, O 2.04, O 2.11, O 2.19, O 2.57, Sc 2.71", "guest_moves_Å": 3.5, "film's_largest_move_Å": 0.6, "lesser_sites_passed": 3}, {"top_eV": 2.31, "top_is": "the highest point of a pull or a band, as no saddle converged", "neighbours_at_the_top_Å": "O 1.92, O 1.94, O 2.29, O 2.31, O 2.34, Sc 2.56, Sc 2.72", "next_site_eV": 1.04, "guest_moves_Å": 3.2, "film's_largest_move_Å": 0.4, "lesser_sites_passed": 2}], "film's_bonds_changed_at_the_end": {"broken": {"Sc–O": 6}, "made": {"Sc–O": 4}}, "lasting_change_in_the_film_eV": -1.09}}}, "doubts": ["Some of these results are doubtful; see the notes after them."], "notes_on_the_results": {"doubts": ["At the highest top in cell 1, the state in r²SCAN, r²SCAN+rVV10, HSE06 and DD-PBE0 has a moment of about 2 μB, but the structure was found with 0.", "In cell 1 the guest leaves the film damaged, so a lower way probably exists, which may be a collective one.", "The search in cell 1 was still finding lower chains or sites near its end."]}, "run_times": ["further relaxations at one charge, in r²SCAN at the searches' cutoff, in our DFT code, 2 runs (106 atoms): 88 to 154 s each on one H100.", "a stretch of the search for hops, in r²SCAN at the searches' cutoff, in our DFT code, 4 runs (106 atoms): 388 to 1,407 s each on one H100.", "searches for saddles and their ends with a learned potential, and not DFT, 4 runs (106 atoms): 540 to 617 s each on one shared H100.", "saddles from proposed paths, in r²SCAN at the searches' cutoff, in our DFT code, 2 runs (106 atoms): 320 to 343 s each on one H100.", "single points in r²SCAN, with the search for lower states, in our DFT code, 8 runs (105 to 106 atoms): 78 to 1,581 s each on 8 vCPUs (AMD EPYC 9755).", "single points in r²SCAN, then r²SCAN+rVV10, then PBEsol, with the search for lower states, in our DFT code, 5 runs (106 atoms): 287 to 925 s each on 8 vCPUs (AMD EPYC 9755).", "single points in HSE06, then DD-PBE0, with the search for lower states, in our DFT code, 5 runs (106 atoms): 35 to 85 s each on one H100.", "relaxations of the film with the guest taken out, in r²SCAN at the searches' cutoff, in our DFT code, 2 runs (105 atoms): 168 to 192 s each on 4 vCPUs (AMD EPYC 9755).", "bands that could complete a lower chain, in r²SCAN at the searches' cutoff, in our DFT code (106 atoms): 76 s on one H100."]}